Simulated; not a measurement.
{"formula": "BaB2C2", "space_group": "I4/mcm", "property": "orbital make-up of the electronic states", "method": {"name": "r²SCAN, with Löwdin's projections of the states", "program": "our DFT code", "known_error": "In our tests on 61 crystals, our DFT code and VASP agreed within 0.05 eV on a centre and 1 point on a share nine times in ten, but another choice of orbitals often changes a share by 10 to 60% of itself, and typically moves a centre by 0.1 eV, or by 0.3 for an early metal's d and 0.7 for a metal's p."}, "notes": ["Our DFT code projects the states on free atoms' orbitals, made orthogonal by Löwdin's method, and our own script averages over energy, so counts and shares are approximate.", "A shell's centre is the mean energy of the middle 80% of its filled states, over all its element's atoms, and its marks are the means around their 10% and 90% points. Its count includes its share of the bonds, so a formally empty shell has one too.", "Energies are from the valence-band top, and states are counted down to −17 eV. A shell may have gaps between its marks, so its centre is a mean and needn't be a level. Weight in a distant band can pull a mark far out, and the centre too.", "The shares of the highest filled and the lowest empty state are means over any states that are degenerate with them. Those within 0.3 eV can differ, since a flatter band nearby can outweigh that state.", "The rest of the states lies in shells that aren't named, such as most elements' outer s, or in no orbital, as between the atoms. Most metals' empty p shells aren't projected on, so their neighbours' counts and shares take in part of that weight.", "The empty d shell of Ba is projected on for the shares, and not for the counts.", "The d shell of Ba is wide enough to take in part of the neighbours' states, so its weight in the filled states can be too high.", "These states are calculated without spin–orbit coupling, which would split Ba 5p."], "caution": "The crystal's structure or ground state is in some doubt; see the notes after the results.", "values": {"filled_shells": {"Ba 5p": {"electrons_per_atom": 5.9, "centre_eV": -12.79, "lower_mark_eV": -13.9, "upper_mark_eV": -10.4}, "B 2p": {"electrons_per_atom": 2.3, "centre_eV": null, "lower_mark_eV": null, "upper_mark_eV": -0.9}, "C 2p": {"electrons_per_atom": 3.6, "centre_eV": -3.21, "lower_mark_eV": -8.5, "upper_mark_eV": -0.5}}, "shares_within_0.3_eV_of_the_valence_band_top_percent": {"C 2p": 66, "B 2p": 19, "Ba 5d": 10, "the rest": 5}, "shares_within_0.3_eV_of_the_conduction_band_bottom_percent": {"Ba 5d": 52, "B 2p": 40, "C 2p": 6, "the rest": 2}, "shares_of_the_highest_filled_state_percent": {"C 2p": 75, "Ba 5d": 13, "B 2p": 7, "the rest": 5}, "shares_of_the_lowest_empty_state_percent": {"Ba 5d": 55, "B 2p": 42, "C 2p": 2, "the rest": 1}}, "structure": {"cell": {"a": 5.424, "c": 9.043}, "sites": [["Ba", "4a", 0, 0, 0.25], ["B", "8h", 0.1403, 0.6403, 0], ["C", "8h", 0.3425, 0.8425, 0]], "relaxed_in": "r²SCAN", "starting_structure": "a calculated one from the Open Quantum Materials Database"}, "ground_state": {"method": "r²SCAN", "program": "our DFT code", "energy_above_hull_meV_per_atom": 29, "magnetic_order": "none"}, "notes_on_the_results": {"notes": ["Part of B 2p lies far down, among the s bands, which pull its lower mark down to −12.8 eV, and can pull its centre too, which comes out at −5.30 eV, so neither is given as a value.", "The highest energy at which Ba 5p holds most of the states is −11.61 eV, and the next band begins 0.20 eV above that.", "The remaining notes are on the crystal's structure and ground state.", "In r²SCAN, a gap as narrow as this crystal's is often half the real one, or less."]}, "run_times": {"this_property": ["Our DFT code, r²SCAN single point with density of states, 2 runs (10 atoms, 7×7×7 k-mesh, 12×12×12 k-mesh for the density of states): 8 to 19 s each on 16 vCPUs (AMD EPYC).", "Of these, the runs added for the analysis of the shells (methods run: r²SCAN) used 2.1 vCPU-minutes.", "Of these, the runs added for the analysis of the band edges (methods run: r²SCAN) used 5.1 vCPU-minutes.", "A calculation may also rest on runs that weren't added for it."]}}